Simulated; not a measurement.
{"formula": "Al2Mo3O12", "space_group": "P2_1/c", "property": "relaxed structure and ground state", "method": {"name": "r²SCAN", "program": "dft", "in_general": "The crystal is relaxed with density functional theory in a plane-wave PAW code, using r²SCAN, a meta-GGA functional, with spin. DFT starts from a learned potential's guess (PET-MAD or PET-OMat) where that lies near the starting structure, and from the starting structure too where the guess goes far. A few collinear magnetic orders are tried wherever a moment survives, and the relaxation keeps the starting symmetry unless such an order lowers it. All this is at 0 K, for perfectly ordered crystals, without zero-point energy, spin–orbit coupling, a Hubbard U or long-range dispersion forces."}, "structure": {"cell": {"a": 15.445, "b": 9.054, "c": 15.405, "beta": 109.15}, "sites": [["Al", "4e", 0.0509, 0.0394, 0.1768], ["Al", "4e", 0.1847, 0.0274, 0.5664], ["Al", "4e", 0.3177, 0.5353, 0.4364], ["Al", "4e", 0.4207, 0.5216, 0.8119], ["Mo", "4e", 0.018, 0.7467, 0.0152], ["Mo", "4e", 0.1337, 0.1238, 0.7745], ["Mo", "4e", 0.217, 0.6261, 0.8642], ["Mo", "4e", 0.2544, 0.1132, 0.1132], ["Mo", "4e", 0.3828, 0.6162, 0.2333], ["Mo", "4e", 0.4879, 0.2478, 0.4926], ["O", "4e", 0.0066, 0.6088, 0.5872], ["O", "4e", 0.0185, 0.6842, 0.4078], ["O", "4e", 0.0462, 0.4981, 0.2794], ["O", "4e", 0.0742, 0.1234, 0.5025], ["O", "4e", 0.0961, 0.191, 0.2646], ["O", "4e", 0.1205, 0.6502, 0.0673], ["O", "4e", 0.1263, 0.5972, 0.7605], ["O", "4e", 0.1476, 0.0732, 0.1267], ["O", "4e", 0.1665, 0.0821, 0.6785], ["O", "4e", 0.1987, 0.5285, 0.9553], ["O", "4e", 0.2317, 0.1079, 0.8731], ["O", "4e", 0.2287, 0.683, 0.3872], ["O", "4e", 0.25, 0.2057, 0.5699], ["O", "4e", 0.2762, 0.5147, 0.537], ["O", "4e", 0.2933, 0.5675, 0.1335], ["O", "4e", 0.3203, 0.5662, 0.8517], ["O", "4e", 0.3415, 0.1, 0.2205], ["O", "4e", 0.359, 0.5587, 0.3324], ["O", "4e", 0.3942, 0.6898, 0.7354], ["O", "4e", 0.4081, 0.1098, 0.9852], ["O", "4e", 0.4038, 0.68, 0.4996], ["O", "4e", 0.4497, 0.138, 0.3937], ["O", "4e", 0.4838, 0.529, 0.2312], ["O", "4e", 0.4995, 0.6416, 0.9079]], "relaxed_in": "r²SCAN", "starting_structure": "a measured one from the Crystallography Open Database", "before_relaxation": {"space_group": "P2_1/c", "cell": {"a": 15.425, "b": 9.044, "c": 15.38, "beta": 109}, "sites": [["Al", "4e", 0.05, 0.046, 0.177], ["Al", "4e", 0.179, 0.029, 0.562], ["Al", "4e", 0.313, 0.526, 0.432], ["Al", "4e", 0.42, 0.521, 0.811], ["Mo", "4e", 0.018, 0.745, 0.0154], ["Mo", "4e", 0.1318, 0.122, 0.7738], ["Mo", "4e", 0.2194, 0.626, 0.8663], ["Mo", "4e", 0.2563, 0.111, 0.113], ["Mo", "4e", 0.3805, 0.618, 0.2335], ["Mo", "4e", 0.4888, 0.247, 0.4923], ["O", "4e", 0.0095, 0.608, 0.5897], ["O", "4e", 0.0155, 0.68, 0.4064], ["O", "4e", 0.046, 0.501, 0.2805], ["O", "4e", 0.0737, 0.128, 0.5022], ["O", "4e", 0.0958, 0.19, 0.2648], ["O", "4e", 0.1197, 0.646, 0.0667], ["O", "4e", 0.1236, 0.599, 0.7616], ["O", "4e", 0.1482, 0.069, 0.1282], ["O", "4e", 0.1676, 0.083, 0.6779], ["O", "4e", 0.2013, 0.528, 0.9563], ["O", "4e", 0.2314, 0.105, 0.8707], ["O", "4e", 0.2307, 0.683, 0.3892], ["O", "4e", 0.2506, 0.208, 0.5708], ["O", "4e", 0.2727, 0.515, 0.5369], ["O", "4e", 0.2946, 0.57, 0.1326], ["O", "4e", 0.3225, 0.557, 0.8495], ["O", "4e", 0.3445, 0.098, 0.2175], ["O", "4e", 0.3562, 0.563, 0.3312], ["O", "4e", 0.397, 0.697, 0.7363], ["O", "4e", 0.4036, 0.115, 0.986], ["O", "4e", 0.4073, 0.673, 0.5047], ["O", "4e", 0.4471, 0.139, 0.3917], ["O", "4e", 0.4817, 0.52, 0.2317], ["O", "4e", 0.498, 0.642, 0.9096]]}}, "values": {"volume_Å3_per_atom": 14.96, "density_g_per_cm3": 3.48, "formation_energy_eV_per_atom": -2.463, "cohesive_energy_eV_per_atom": 5.88, "band_gap_eV": 4.27, "least_direct_gap_eV": 4.27, "magnetic_order": "none"}, "measured": ["The calculation began from the structure of COD 1530062 (Harrison et al., Journal of Solid State Chemistry, 1988)."], "notes_on_the_results": {"notes": ["Relaxed Al₂Mo₃O₁₂: space group P2_1/c, 136 atoms in the primitive cell, 14.96 Å³ per atom, 3.48 g/cm³", "Neighbours: Al1, Al2, Al3 and Al4 have 6 O at 1.86 to 1.92 Å [AlO₆ octahedron]. Mo1, Mo2, Mo3, Mo4, Mo5 and Mo6 have 4 O at 1.75 to 1.77 Å [MoO₄ tetrahedron]. O1, O2, O3, O4, O5, O6, O7, O8, O9, O10, O11, O12, O13, O14, O15, O16, O17, O18, O19, O20, O21, O22, O23 and O24 have 1 Mo at 1.75 to 1.77 Å and 1 Al at 1.86 to 1.92 Å (Mo–O–Al 135 to 172°). The shortest Al–Mo distance is 3.40 Å.", "Formation energy: −2.463 eV per atom, from fcc Al (space group Fm-3m), bcc Mo (space group Im-3m) and O₂ molecules.", "Magnetism: no moments survive from a start with parallel spins.", "Band gap (r²SCAN): 4.27 eV, direct, at Γ. The conduction bands are as low at a point near k = (0.58, 0, −0.42), to within 0.01 eV. Here k is in the reciprocal axes of the conventional cell."]}, "run_times": {"this_calculation": ["The learned potential PET-MAD, first guess at the structure, which DFT may not use (136 atoms): 55 s on 4 vCPUs (AMD EPYC).", "r²SCAN single point, 2 runs (136 atoms): 60 s (24 k-points) and 92 s (9 k-points, spin-polarised) on 16 vCPUs.", "r²SCAN relaxation (136 atoms, 9 k-points, 6 steps): 59 s on 16 vCPUs (Intel Xeon).", "r²SCAN single point with band energies, 3 runs (136 atoms, 9 k-points): from 45 s (bands at 11 k-points) to 94 s (bands at 26 k-points) on 16 vCPUs, summing to 3.6 min.", "Together these used 2.0 vCPU-hours."]}}